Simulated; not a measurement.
{"formula": "Tl2CdUS4", "space_group": "P2/m", "property": "band gap", "method": {"name": "HSE06, without phonons or spin–orbit coupling", "program": "dft", "known_error": "We have no test on such magnets, and in our tests on four magnetic dioxides of actinides HSE06 missed the measured gap by 0.3 eV on average."}, "notes": ["The least direct gap is taken within one spin.", "Spin–orbit coupling, which is left out, may narrow this gap.", "In our tests on 202 insulators with thallium, it took 0.15 eV off the gap in the median, and up to 1.0.", "HSE06 with spin–orbit coupling isn't set up here for magnets.", "Coordinates of k are in the reciprocal axes of the conventional cell.", "The remaining notes are on the crystal's structure and ground state.", "A partly filled 5f shell has several states in r²SCAN, and a calculation can end in one that is up to 0.1 eV per atom above the lowest, with another gap and another ranking of the magnetic orders.", "The ground state's moments on uranium are the spins alone, without the orbital moments that spin–orbit coupling brings. The real moments on uranium, and their order, may be quite different, or they may vanish.", "r²SCAN puts the filled 5f levels of uranium too high and the empty ones too low, so the real gap may be much wider than r²SCAN's.", "The ground state's two gaps alone don't show whether spin–orbit coupling has inverted the bands.", "r²SCAN+rVV10 can choose the wrong magnetic order, or give one to a crystal that really has none."], "caution": "The crystal's structure or ground state is in some doubt; see the notes after the results.", "structure": {"cell": {"a": 6.688, "b": 4.034, "c": 7.866, "beta": 107.88}, "sites": [["Tl", "1a", 0, 0, 0], ["Tl", "1e", 0.5, 0.5, 0], ["Cd", "1f", 0, 0.5, 0.5], ["U", "1g", 0.5, 0, 0.5], ["S", "2m", 0.2374, 0, 0.6975], ["S", "2n", 0.2726, 0.5, 0.2949]], "relaxed_in": "r²SCAN+rVV10", "starting_structure": "a calculated one from the Alexandria database"}, "values": {"band_gap_eV": 2.05, "gap_type": "indirect", "valence_top_at": "zone-boundary point k = (0, 0.5, 0)", "conduction_bottom_at": "zone-boundary point k = (0.5, 0.5, −0.5)", "least_direct_gap_eV": 2.18, "least_direct_gap_at": "zone-boundary point k = (0, 0.5, 0)", "band_gap_with_spin_orbit_eV": null}, "ground_state": {"method": "r²SCAN+rVV10", "program": "dft", "energy_above_hull_meV_per_atom": 25, "band_gap_eV": 0.46, "band_gap_with_spin_orbit_eV": 0.23, "magnetic_order": "ferromagnetic", "kind_of_order_is_decided_in_this_method": false}, "notes_on_the_results": {"notes": ["Both edges belong to the majority spin.", "The remaining notes are on the crystal's structure and ground state.", "The magnetic order is undecided, since the states that were compared may fill their orbitals differently.", "The gap depends on the magnetic order: on the k-points of the final runs in r²SCAN+rVV10, an order with opposed spins at +16.0 meV per U has a gap about 0.4 eV wider than the given order's."]}, "run_times": {"this_property": ["HSE06 single point with band energies, 2 runs (8 atoms, 45 k-points, bands at 9 k-points, spin-polarised): 3.5 to 4.2 min each on 16 vCPUs (Intel Xeon).", "PBEsol+U single point, 3 runs (8 atoms, 12 k-points, spin-polarised): 11 to 52 s each on 4 vCPUs (Intel Xeon), summing to 98 s.", "PBEsol+U search for the lowest filling of the orbitals (8 atoms, 12 k-points, spin-polarised, light settings): 2.6 min on 4 vCPUs (Intel Xeon).", "Together these used 2.3 vCPU-hours."]}}